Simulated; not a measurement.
{"formula": "Bi(BF4)3", "space_group": "P6_3/m", "property": "infrared spectrum", "method": {"name": "r²SCAN, from the harmonic vibrations at Γ and the Born charges", "program": "dft", "known_error": "In our tests of r²SCAN on 200 measured infrared and Raman lines of 41 crystals, half of the frequencies were within 1.6% and nine in ten within 7%, soft ones worst, but no intensity was compared with a measurement."}, "notes": ["By symmetry, the optical modes are 9Ag + 6E1g + 10E2g, seen in Raman spectra alone; 6Au + 9E1u, seen in infrared spectra alone; and 7Bg + 9Bu + 6E2u, seen in neither.", "Only a few kinds of bond are examined in naming a mode's motion, so it may also stretch others.", "The lines are at their harmonic, transverse frequencies. Stability away from Γ wasn't calculated. Intensities are areas, averaged over directions and for a mole of the formula as it's written. A relative one has the largest as 100, and is null where symmetry forbids the line. Brackets give the direction of the field that is absorbed. Only the main shares of the kinetic energy are given.", "The values leave out spin–orbit coupling.", "The remaining notes are on the crystal's structure and ground state.", "Without spin–orbit coupling, the gap in r²SCAN of a compound of Pb, Bi or Po can be far wider than the real one, as it is in PbTe and Bi₂Te₃.", "With spin–orbit coupling a gap in r²SCAN is usually too narrow, so it needn't be nearer the real one than the gap without."], "caution": "Some of these results are doubtful; see the notes after them.", "values": {"infrared_active_lines": 15, "strongest_line_cm-1": 889, "its_intensity_km_per_mol": 3131, "total_intensity_km_per_mol": 9182, "highest_polar_longitudinal_frequency_cm-1": 1316, "lines": [{"frequency_cm-1": 56, "symmetry": "E2u", "relative_intensity": null, "raman_active": false, "kinetic_energy": "F 99%", "motion": "turns BF₄ groups"}, {"frequency_cm-1": 57, "symmetry": "Bg", "relative_intensity": null, "raman_active": false, "kinetic_energy": "Bi 77%, F 21%"}, {"frequency_cm-1": 66, "symmetry": "E1g", "relative_intensity": null, "raman_active": true, "kinetic_energy": "F 100%", "motion": "turns BF₄ groups"}, {"frequency_cm-1": 70, "symmetry": "E2g", "relative_intensity": null, "raman_active": true, "kinetic_energy": "F 49%, Bi 49%"}, {"frequency_cm-1": 72, "symmetry": "Bu", "relative_intensity": null, "raman_active": false, "kinetic_energy": "F 91%", "motion": "shifts BF₄ groups"}, {"frequency_cm-1": 94, "symmetry": "E1u (⊥ c)", "relative_intensity": 3, "raman_active": false, "kinetic_energy": "F 75%, Bi 21%"}, {"frequency_cm-1": 98, "symmetry": "E2g", "relative_intensity": null, "raman_active": true, "kinetic_energy": "F 80%", "motion": "shifts BF₄ groups"}, {"frequency_cm-1": 101, "symmetry": "Ag", "relative_intensity": null, "raman_active": true, "kinetic_energy": "F 92%"}, {"frequency_cm-1": 103, "symmetry": "Bg", "relative_intensity": null, "raman_active": false, "kinetic_energy": "F 99%", "motion": "turns BF₄ groups"}, {"frequency_cm-1": 103, "symmetry": "Au (∥ c)", "relative_intensity": 12, "raman_active": false, "kinetic_energy": "Bi 54%, F 44%"}, {"frequency_cm-1": 119, "symmetry": "Bg", "relative_intensity": null, "raman_active": false, "kinetic_energy": "F 78%, Bi 22%"}, {"frequency_cm-1": 122, "symmetry": "E1g", "relative_intensity": null, "raman_active": true, "kinetic_energy": "F 98%", "motion": "turns BF₄ groups"}, {"frequency_cm-1": 126, "symmetry": "Au (∥ c)", "relative_intensity": 0, "raman_active": false, "kinetic_energy": "F 100%", "motion": "turns BF₄ groups"}, {"frequency_cm-1": 131, "symmetry": "E2u", "relative_intensity": null, "raman_active": false, "kinetic_energy": "F 92%", "motion": "shifts BF₄ groups"}, {"frequency_cm-1": 132, "symmetry": "E1u (⊥ c)", "relative_intensity": 12, "raman_active": false, "kinetic_energy": "F 67%, Bi 27%", "motion": "shifts BF₄ groups"}, {"frequency_cm-1": 140, "symmetry": "E1g", "relative_intensity": null, "raman_active": true, "kinetic_energy": "F 93%", "motion": "shifts BF₄ groups"}, {"frequency_cm-1": 141, "symmetry": "Au (∥ c)", "relative_intensity": 1, "raman_active": false, "kinetic_energy": "F 99%", "motion": "turns BF₄ groups"}, {"frequency_cm-1": 142, "symmetry": "E2g", "relative_intensity": null, "raman_active": true, "kinetic_energy": "F 64%, Bi 30%", "motion": "shifts BF₄ groups"}, {"frequency_cm-1": 148, "symmetry": "Ag", "relative_intensity": null, "raman_active": true, "kinetic_energy": "F 90%", "motion": "shifts BF₄ groups"}, {"frequency_cm-1": 155, "symmetry": "Bu", "relative_intensity": null, "raman_active": false, "kinetic_energy": "F 96%", "motion": "turns BF₄ groups"}, {"frequency_cm-1": 157, "symmetry": "Bg", "relative_intensity": null, "raman_active": false, "kinetic_energy": "F 93%", "motion": "shifts BF₄ groups"}, {"frequency_cm-1": 163, "symmetry": "E1u (⊥ c)", "relative_intensity": 2, "raman_active": false, "kinetic_energy": "F 87%"}, {"frequency_cm-1": 166, "symmetry": "E2u", "relative_intensity": null, "raman_active": false, "kinetic_energy": "F 100%", "motion": "turns BF₄ groups"}, {"frequency_cm-1": 180, "symmetry": "E2g", "relative_intensity": null, "raman_active": true, "kinetic_energy": "F 85%"}, {"frequency_cm-1": 192, "symmetry": "Ag", "relative_intensity": null, "raman_active": true, "kinetic_energy": "F 94%"}, {"frequency_cm-1": 192, "symmetry": "Bu", "relative_intensity": null, "raman_active": false, "kinetic_energy": "F 89%", "motion": "shifts BF₄ groups"}, {"frequency_cm-1": 338, "symmetry": "E2u", "relative_intensity": null, "raman_active": false, "kinetic_energy": "F 100%", "motion": "bends BF₄ groups"}, {"frequency_cm-1": 339, "symmetry": "Au (∥ c)", "relative_intensity": 1, "raman_active": false, "kinetic_energy": "F 100%", "motion": "bends BF₄ groups"}, {"frequency_cm-1": 345, "symmetry": "E1u (⊥ c)", "relative_intensity": 0, "raman_active": false, "kinetic_energy": "F 100%", "motion": "bends BF₄ groups"}, {"frequency_cm-1": 349, "symmetry": "Ag", "relative_intensity": null, "raman_active": true, "kinetic_energy": "F 100%", "motion": "bends BF₄ groups"}, {"frequency_cm-1": 353, "symmetry": "E2g", "relative_intensity": null, "raman_active": true, "kinetic_energy": "F 99%", "motion": "bends BF₄ groups"}, {"frequency_cm-1": 353, "symmetry": "Bg", "relative_intensity": null, "raman_active": false, "kinetic_energy": "F 100%", "motion": "bends BF₄ groups"}, {"frequency_cm-1": 356, "symmetry": "Bu", "relative_intensity": null, "raman_active": false, "kinetic_energy": "F 100%", "motion": "bends BF₄ groups"}, {"frequency_cm-1": 358, "symmetry": "E1g", "relative_intensity": null, "raman_active": true, "kinetic_energy": "F 100%", "motion": "bends BF₄ groups"}, {"frequency_cm-1": 497, "symmetry": "E2g", "relative_intensity": null, "raman_active": true, "kinetic_energy": "F 89%", "motion": "bends BF₄ groups"}, {"frequency_cm-1": 499, "symmetry": "E1u (⊥ c)", "relative_intensity": 2, "raman_active": false, "kinetic_energy": "F 90%", "motion": "bends BF₄ groups"}, {"frequency_cm-1": 505, "symmetry": "Bu", "relative_intensity": null, "raman_active": false, "kinetic_energy": "F 90%", "motion": "bends BF₄ groups"}, {"frequency_cm-1": 507, "symmetry": "Bg", "relative_intensity": null, "raman_active": false, "kinetic_energy": "F 97%", "motion": "bends BF₄ groups"}, {"frequency_cm-1": 508, "symmetry": "Ag", "relative_intensity": null, "raman_active": true, "kinetic_energy": "F 92%", "motion": "bends BF₄ groups"}, {"frequency_cm-1": 509, "symmetry": "Au (∥ c)", "relative_intensity": 2, "raman_active": false, "kinetic_energy": "F 96%", "motion": "bends BF₄ groups"}, {"frequency_cm-1": 517, "symmetry": "E2g", "relative_intensity": null, "raman_active": true, "kinetic_energy": "F 96%", "motion": "bends BF₄ groups"}, {"frequency_cm-1": 518, "symmetry": "E2u", "relative_intensity": null, "raman_active": false, "kinetic_energy": "F 95%", "motion": "bends BF₄ groups"}, {"frequency_cm-1": 520, "symmetry": "Ag", "relative_intensity": null, "raman_active": true, "kinetic_energy": "F 93%", "motion": "bends BF₄ groups"}, {"frequency_cm-1": 523, "symmetry": "E1g", "relative_intensity": null, "raman_active": true, "kinetic_energy": "F 94%", "motion": "bends BF₄ groups"}, {"frequency_cm-1": 524, "symmetry": "E1u (⊥ c)", "relative_intensity": 2, "raman_active": false, "kinetic_energy": "F 95%", "motion": "bends BF₄ groups"}, {"frequency_cm-1": 544, "symmetry": "Bu", "relative_intensity": null, "raman_active": false, "kinetic_energy": "F 90%", "motion": "bends BF₄ groups"}, {"frequency_cm-1": 752, "symmetry": "E2g", "relative_intensity": null, "raman_active": true, "kinetic_energy": "F 96%", "motion": "stretches B–F symmetrically"}, {"frequency_cm-1": 757, "symmetry": "E1u (⊥ c)", "relative_intensity": 11, "raman_active": false, "kinetic_energy": "F 96%", "motion": "stretches B–F symmetrically"}, {"frequency_cm-1": 758, "symmetry": "Bu", "relative_intensity": null, "raman_active": false, "kinetic_energy": "F 96%", "motion": "stretches B–F symmetrically"}, {"frequency_cm-1": 780, "symmetry": "Ag", "relative_intensity": null, "raman_active": true, "kinetic_energy": "F 98%", "motion": "stretches B–F symmetrically"}, {"frequency_cm-1": 870, "symmetry": "Au (∥ c)", "relative_intensity": 98, "raman_active": false, "kinetic_energy": "B 87%", "motion": "stretches B–F antisymmetrically"}, {"frequency_cm-1": 872, "symmetry": "E1g", "relative_intensity": null, "raman_active": true, "kinetic_energy": "B 85%, F 15%", "motion": "stretches B–F antisymmetrically"}, {"frequency_cm-1": 876, "symmetry": "Ag", "relative_intensity": null, "raman_active": true, "kinetic_energy": "B 85%", "motion": "stretches B–F antisymmetrically"}, {"frequency_cm-1": 887, "symmetry": "E2u", "relative_intensity": null, "raman_active": false, "kinetic_energy": "B 85%", "motion": "stretches B–F antisymmetrically"}, {"frequency_cm-1": 889, "symmetry": "E1u (⊥ c)", "relative_intensity": 100, "raman_active": false, "kinetic_energy": "B 85%", "motion": "stretches B–F antisymmetrically"}, {"frequency_cm-1": 909, "symmetry": "Bg", "relative_intensity": null, "raman_active": false, "kinetic_energy": "B 87%", "motion": "stretches B–F antisymmetrically"}, {"frequency_cm-1": 920, "symmetry": "E2g", "relative_intensity": null, "raman_active": true, "kinetic_energy": "B 85%", "motion": "stretches B–F antisymmetrically"}, {"frequency_cm-1": 1000, "symmetry": "Bu", "relative_intensity": null, "raman_active": false, "kinetic_energy": "B 77%, F 23%", "motion": "stretches B–F antisymmetrically"}, {"frequency_cm-1": 1260, "symmetry": "E2g", "relative_intensity": null, "raman_active": true, "kinetic_energy": "B 73%, F 27%", "motion": "stretches B–F antisymmetrically"}, {"frequency_cm-1": 1271, "symmetry": "E1u (⊥ c)", "relative_intensity": 46, "raman_active": false, "kinetic_energy": "B 73%, F 27%", "motion": "stretches B–F antisymmetrically"}, {"frequency_cm-1": 1285, "symmetry": "Bu", "relative_intensity": null, "raman_active": false, "kinetic_energy": "B 74%, F 26%", "motion": "stretches B–F antisymmetrically"}, {"frequency_cm-1": 1334, "symmetry": "Ag", "relative_intensity": null, "raman_active": true, "kinetic_energy": "B 75%, F 25%", "motion": "stretches B–F antisymmetrically"}]}, "structure": {"cell": {"a": 8.947, "c": 5.754}, "sites": [["Bi", "2c", "1/3", "2/3", 0.25], ["B", "6h", 0.3836, 0.0923, 0.25], ["F", "6h", 0.0245, 0.4738, 0.25], ["F", "6h", 0.2123, 0.0115, 0.25], ["F", "12i", 0.2018, 0.7456, 0.5515]], "relaxed_in": "r²SCAN", "starting_structure": "a guess, made by putting other elements into another crystal's structure, and relaxing or resizing it with learned potentials"}, "ground_state": {"method": "r²SCAN", "program": "dft", "energy_above_hull_meV_per_atom": 0, "magnetic_order": "none"}, "notes_on_the_results": {"notes": ["The second strongest line, at 870 cm⁻¹, is 98% as strong as the strongest, so a small error could make them change places.", "The Born charges, as means over directions and each element's atoms, are 4.45 for Bi, 2.66 for B and −1.04 for F. A line's dipole needn't follow from the mean Born charges, since their principal values run from −2.34 to −0.49 for F."]}, "run_times": {"this_property": ["r²SCAN DFPT Γ-point phonons, permittivity and Born charges with their ground state (32 atoms, 36 k-points, further k-points of its own for the field's response): 67 s on 16 vCPUs (AMD EPYC)."]}}